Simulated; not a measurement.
{"formula": "AgTa3O8", "space_group": "P2_1/c", "property": "electric field gradients and quadrupole couplings", "method": {"name": "r²SCAN", "program": "dft", "known_error": "In our tests on 74 crystals, 83 quadrupole couplings of various elements lay typically 10% from the measured ones, and within 25% four times in five, though small ones can be far off."}, "notes": ["The gradients are for atoms at rest. Vzz is the tensor's principal value of largest size. A coupling is the size of eQVzz/h, for the isotope's tabulated quadrupole moment Q (Stone, IAEA, INDC(NDS)-0833, 2021). A site's number counts its element's sites in the structure's order.", "Spin–orbit coupling is left out, which can move the gradients at and beside Ta. In our tests it moved some heavy elements' by next to nothing, and Bi's in Bi₂Se₃ by over half.", "The remaining notes are on the crystal's structure and ground state.", "r²SCAN puts Cu's and Ag's filled d levels too high, so such a compound's gap is typically 0.8 to 1.5 eV too narrow, and can close."], "caution": "Some of these results are doubtful; see the notes after them.", "values": {"sites": {"Ag": {"Vzz_1e21_V_per_m2": -2.94, "asymmetry": 0.67}, "Ta1": {"Vzz_1e21_V_per_m2": 25.6, "asymmetry": 0.31, "isotope": "181Ta", "quadrupole_coupling_size_MHz": 1963, "highest_NQR_line_MHz": 417}, "Ta2": {"Vzz_1e21_V_per_m2": 23.5, "asymmetry": 0.93, "isotope": "181Ta", "quadrupole_coupling_size_MHz": 1804, "highest_NQR_line_MHz": 351}, "Ta3": {"Vzz_1e21_V_per_m2": 18.2, "asymmetry": 0.68, "isotope": "181Ta", "quadrupole_coupling_size_MHz": 1396, "highest_NQR_line_MHz": 285}, "O1": {"Vzz_1e21_V_per_m2": -1.85, "asymmetry": 0.57, "Vzz_axis": "at 62° to its shortest bond (to Ta)", "isotope": "17O", "quadrupole_coupling_size_MHz": 1.14, "highest_NQR_line_MHz": 0.325}, "O2": {"Vzz_1e21_V_per_m2": -3.06, "asymmetry": 0.4, "Vzz_axis": "at 76° to its shortest bond (to Ta)", "isotope": "17O", "quadrupole_coupling_size_MHz": 1.89, "highest_NQR_line_MHz": 0.551}, "O3": {"Vzz_1e21_V_per_m2": -1.97, "asymmetry": 0.31, "Vzz_axis": "at 70° to its shortest bond (to Ta)", "isotope": "17O", "quadrupole_coupling_size_MHz": 1.22, "highest_NQR_line_MHz": 0.36}, "O4": {"Vzz_1e21_V_per_m2": -2.82, "asymmetry": 0.64, "Vzz_axis": "at 83° to its shortest bond (to Ta)", "isotope": "17O", "quadrupole_coupling_size_MHz": 1.75, "highest_NQR_line_MHz": 0.49}, "O5": {"Vzz_1e21_V_per_m2": -2.9, "asymmetry": 0.35, "Vzz_axis": "at 86° to its shortest bond (to Ta)", "isotope": "17O", "quadrupole_coupling_size_MHz": 1.8, "highest_NQR_line_MHz": 0.527}, "O6": {"Vzz_1e21_V_per_m2": -2.46, "asymmetry": 0.63, "Vzz_axis": "at 77° to its shortest bond (to Ta)", "isotope": "17O", "quadrupole_coupling_size_MHz": 1.52, "highest_NQR_line_MHz": 0.428}, "O7": {"Vzz_1e21_V_per_m2": -2.9, "asymmetry": 0.35, "Vzz_axis": "at 84° to its shortest bond (to Ta)", "isotope": "17O", "quadrupole_coupling_size_MHz": 1.8, "highest_NQR_line_MHz": 0.527}, "O8": {"Vzz_1e21_V_per_m2": -2.92, "asymmetry": 0.35, "Vzz_axis": "at 79° to its shortest bond (to Ta)", "isotope": "17O", "quadrupole_coupling_size_MHz": 1.81, "highest_NQR_line_MHz": 0.531}}}, "structure": {"cell": {"a": 7.689, "b": 5.195, "c": 15.689, "beta": 107.27}, "sites": [["Ag", "4e", 0.2252, 0.2387, 0.0762], ["Ta", "4e", 0.0031, 0.7325, 0.1656], ["Ta", "4e", 0.2603, 0.736, 0.4174], ["Ta", "4e", 0.4937, 0.7393, 0.1666], ["O", "4e", 0.0264, 0.5401, 0.4022], ["O", "4e", 0.0768, 0.5955, 0.7818], ["O", "4e", 0.1445, 0.0411, 0.4415], ["O", "4e", 0.2299, 0.642, 0.1571], ["O", "4e", 0.2867, 0.0896, 0.8437], ["O", "4e", 0.3697, 0.6437, 0.5355], ["O", "4e", 0.435, 0.0603, 0.2235], ["O", "4e", 0.4508, 0.5781, 0.8901]], "relaxed_in": "r²SCAN", "starting_structure": "a calculated one from the Alexandria database"}, "ground_state": {"method": "r²SCAN", "program": "dft", "energy_above_hull_meV_per_atom": 14, "magnetic_order": "none"}, "notes_on_the_results": {"notes": ["By Löwdin's projections, O2's p orbital along the axis of Vzz holds 1.72 electrons, and the two across it 1.65 each on average; O5's p orbital along the axis of Vzz holds 1.71 electrons, and the two across it 1.65 each on average; O8's p orbital along the axis of Vzz holds 1.69 electrons, and the two across it 1.63 each on average. These counts move charge from anions to cations, so they compare only between sites with like neighbours, and to about 0.03 electron. In our tests an imbalance of under 0.2 electron followed the gradient poorly.", "Where the asymmetry is near 1, Vzz's sign and axis say little."]}, "run_times": {"this_property": ["r²SCAN single point with electric field gradients (48 atoms, 72 k-points): 31 s on 16 vCPUs (AMD EPYC).", "r²SCAN single point (48 atoms, 72 k-points): 43 s on 16 vCPUs (AMD EPYC).", "Together these used 20 vCPU-minutes."]}}